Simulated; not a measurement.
{"formula": "Sr2ZnSbAs", "space_group": "Cmc2_1", "property": "spontaneous polarisation and its reversal", "method": {"name": "r²SCAN+rVV10, by the Berry phase along a path from a relaxed non-polar structure, at 0 K", "program": "The DFT code, with our own scripts for that structure, the path, the branch and the barrier", "known_error": "In our tests on 22 ferroelectric phases, the polarisation at 0 K was typically 28% from the one measured at finite temperature and usually too high, by half or more in all five with barriers under 5 meV per atom. At worst it was 6.6 times the measured one in SrBi₂Ta₂O₉ and 3.5 times in Sn₂P₂S₆, or 1.9 and 2.3 times other published values, which we took up only after seeing those misses. No measurement tests the barrier or the field."}, "notes": ["The polarisation is the change from the reference, a non-polar structure halfway to the reversed crystal, on the one branch that the Berry phase follows over 6 points of a path from there to the crystal, which are interpolated and not relaxed. It is the charge that this route carries, and one that moves other atoms, or turns whole molecules, can give another size or the opposite sign.", "The reference was relaxed with its symmetry held, and is given with its own axes, origin and order of sites.", "The ideal field comes from the path's steepest slope of the energy against the polarisation, with the whole crystal turning over at once. Real crystals switch at far lower fields, by moving the walls between domains, if they don't break down first.", "The search went on to far references, which take a large shear, or a shift of over 1.2 Å for some atom or 0.56 Å as a root mean square.", "References were sought only in the crystal's primitive cell. An antipolar order that needs a larger cell wasn't tried, and could lie far lower, even below the crystal.", "The values leave out spin–orbit coupling."], "caution": "Some of these results are doubtful; see the notes after them.", "structure": {"cell": {"a": 4.412, "b": 18.491, "c": 7.268}, "sites": [["Sr", "4a", 0, 0.0122, 0], ["Sr", "4a", 0, 0.1946, 0.2496], ["Zn", "4a", 0, 0.3747, 0.0809], ["Sb", "4a", 0, 0.1657, 0.7494], ["As", "4a", 0, 0.428, 0.7753]], "relaxed_in": "r²SCAN+rVV10", "starting_structure": "a calculated one, made by putting other elements into a structure from the Materials Project or the Crystallography Open Database and relaxing it with the learned potential PET-OMat"}, "values": {"spontaneous_polarisation_μC_per_cm2": 31.5, "switching_barrier_upper_bound_meV_per_atom": 59.5, "polar_well_depth_upper_bound_meV_per_atom": 46.1, "ideal_switching_field_upper_bound_MV_per_cm": 31.8, "its_components_along_the_axes_μC_per_cm2": {"c": -31.5}, "quanta_between_branches_μC_per_cm2": {"c": 39.3}, "shifts_along_the_polarisation_Å": {"Sr1": 0.18, "Sr2": 0.19, "Zn": 1.41, "Sb": 0.19, "As": 0.0}, "reference_band_gap_eV": 0.67, "reference_energy_above_the_crystal_meV_per_atom": 46.1, "reference_structure": {"space_group": "Cmcm", "cell": {"a": 4.5, "b": 17.222, "c": 7.673}, "sites": [["Sr", "4a", 0, 0, 0], ["Sr", "4c", 0, 0.1923, 0.25], ["Zn", "4c", 0, 0.4137, 0.25], ["Sb", "4c", 0, 0.8329, 0.25], ["As", "4c", 0, 0.5598, 0.25]]}}, "ground_state": {"method": "r²SCAN+rVV10", "program": "dft", "energy_above_hull_meV_per_atom": 2, "magnetic_order": "none"}, "notes_on_the_results": {"notes": ["The shifts of the crystal's sites run from the reference to the crystal, and are measured from the mean of the As atoms. The largest shift in any direction is 1.59 Å, of Zn.", "The path has a hump, 53% of the way from the crystal to the reference. It may be far smaller or absent on a better path, and another route could be easier. Without the hump, the barrier would be the reference's own height.", "The path has a gap at every point that was calculated.", "A far one, in space group P4/mbm, lies 525 meV per atom above the crystal. It gives no polarisation, since it has no gap, or one under 0.15 eV, in r²SCAN+rVV10 (whose gaps are usually too narrow).", "The remaining notes are on the crystal's structure and ground state.", "In r²SCAN+rVV10, a gap as narrow as this crystal's is often half the real one, or less."]}, "run_times": {"this_property": ["r²SCAN+rVV10 relaxation, 5 runs (10 atoms): from 6 s (60 k-points, 2 steps) to 23 s (108 k-points, 5 steps) on 16 vCPUs (AMD EPYC), summing to 86 s.", "r²SCAN+rVV10 single point (10 atoms, 160 k-points): 17 s on 4 vCPUs (AMD EPYC).", "r²SCAN+rVV10 single point with band energies (10 atoms, 80 k-points, bands at 83 k-points): 12 s on 16 vCPUs (AMD EPYC).", "r²SCAN+rVV10 single point with band energies (10 atoms, 80 k-points, bands at 8 k-points): 17 s on 4 vCPUs (AMD EPYC).", "r²SCAN+rVV10 single point with Berry-phase polarisation, 6 runs (10 atoms, 196 k-points): 93 s to 2.1 min each on 4 vCPUs (AMD EPYC), summing to 12 min.", "Together these used 75 vCPU-minutes."]}}